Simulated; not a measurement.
{"formula": "YCoRh2B", "space_group": "P4/mmm", "property": "magnetocrystalline anisotropy and orbital moments", "method": {"name": "r²SCAN with spin–orbit coupling, in the projected form, by second variation, summed by tetrahedra", "program": "dft", "known_error": "On 20 ferromagnetic metals in our tests, given their measured structures and orders, it had the measured easy direction for 16 and the anisotropy constant within a factor of two for 10, but another order can reverse its sign. r²SCAN has no unique form for spins that can tilt. On 60 random magnets with small cells, in the DFT code but with smearing, older PAW data and coarser k-meshes, the spin–orbit part in its multicollinear form, which we trust less, differed from the projected form's by a median of 21%, and had the other sign for 6. In the projected form, second variation came within 10% of self-consistent runs for 56 of the 58 of those that had both."}, "notes": ["The anisotropy is for 0 K, and includes the dipolar energy. We haven't tested the orbital moments against measurements.", "The remaining notes are on the crystal's structure and ground state.", "r²SCAN puts the magnetic metals Cr, Fe and Co too low in energy beside many of their compounds, so one that has been made can seem unstable, most of all where that element is among its competing phases.", "r²SCAN can give a metal moments that are too large, or that the real one lacks, and can choose the wrong order."], "values": {"anisotropy_constant_MJ_per_m3": 0.32, "anisotropy_energy_meV_per_magnetic_atom": 0.14, "easy_axis": "c", "direction_is_clear_of_the_k_point_error": true, "spin_magnetisation_T": 0.17, "orbital_moments_μB": {"spins along c": {"Y": -0.003, "Co": 0.077}, "spins along a": {"Y": -0.001, "Co": 0.03}}}, "structure": {"cell": {"a": 4.178, "c": 3.994}, "sites": [["Y", "1a", 0, 0, 0], ["Co", "1c", 0.5, 0.5, 0], ["Rh", "2e", 0, 0.5, 0.5], ["B", "1d", 0.5, 0.5, 0.5]], "relaxed_in": "r²SCAN", "starting_structure": "a calculated one from the Alexandria database"}, "ground_state": {"method": "r²SCAN", "program": "dft", "energy_above_hull_meV_per_atom": 44, "magnetic_order": "ferromagnetic"}, "notes_on_the_results": {"notes": ["Spin–orbit coupling is added to the collinear state by second variation. In r²SCAN the spin moments within atomic spheres are Y −0.07, Co 1.20, Rh 0.06, B −0.05 μB.", "The easy axis is c. Spins at right angles to it, along a, cost 0.138 meV per magnetic atom more, so K = 0.317 MJ/m³, to within about 0.018 from the k-points and how they are summed.", "In meV per magnetic atom, the energy along a less that along c is made of +0.131 from spin–orbit coupling in second variation with smearing, +0.007 from removing the smearing and −0.001 from the dipolar fields between the atoms (without a sample's shape). Half the change in each element's spin–orbit energy is Y −0.019, Co +0.038, Rh +0.105, B +0.000. That splits what two elements cause together equally between them, and would add up to the first part if second order were exact.", "Orbital moments are means over a site's atoms, projected on orthogonalised (Löwdin) atomic orbitals, in second variation, and positive where parallel to the atom's spin.", "The anisotropy field 2|K|/M would be 4.8 T and the hardness 3.79, but no field, magnetic hardness or energy product is given as a value where μ₀M is under 0.2 T.", "The dipolar part is summed over the spin density of the run without spin–orbit coupling. It leaves out each atom's field on itself, taking an atom to be all the points that lie nearest to it. With touching spheres as the atoms, it would be −0.002 meV per magnetic atom, in place of −0.001.", "In its projected form, r²SCAN sees the spin density only along the direction that is being tested, so a tilt of the spins away from that direction has no exchange field.", "The finest k-mesh has 5,488 points. The directions' energies are summed on it by tetrahedra, which have no smearing but converge more slowly with the k-mesh. The density, the spin and orbital moments and the elements' shares have a Gaussian smearing of 0.1 eV. The PAW data and the cutoff, of 561 eV, are the defaults of the DFT code."]}, "run_times": {"this_property": ["r²SCAN single point (5 atoms, 686 k-points, spin-polarised): 14 s on 4 vCPUs (Intel Xeon).", "NumPy and SciPy, dipolar sum over the spin density: 2 s on 4 vCPUs (Intel Xeon).", "r²SCAN single point with force-theorem magnetic anisotropy, continued from the converged state (5 atoms, 686 k-points, 5,488-point k-mesh for the non-self-consistent bands, spin-polarised): 99 s on 4 vCPUs (Intel Xeon).", "Together these used 7.7 vCPU-minutes."]}}